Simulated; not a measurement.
{"formula": "PHSeS", "space_group": "P1", "property": "relaxed structure and formation energy", "method": {"name": "r²SCAN+rVV10", "program": "dft", "known_error": "On molecular and organic crystals with hydrogen in our tests, none with a Hubbard U, it put 14 formation energies 0.1 eV per atom below their measured enthalpies, and made volumes 5% too small, on average. Its competing phases and elements may have used any of our builds. Put on one zero, their energies agreed within 0.13 meV per atom in nine of ten, but about one magnetic run in fifty ended in another state."}, "notes": ["The hull is built from a list of measured and predicted phases of these elements, in the same method. Most of those were relaxed by a learned potential and then loosely by DFT, which in a few left the potential's cell as it was.", "The formation energy leaves out zero-point energy, which matters with so much hydrogen.", "Our list of phases has no other structure of this formula, so none was compared."], "caution": "Some of these results are doubtful; see the notes after them.", "structure": {"cell": {"a": 3.521, "b": 4.07, "c": 5.497, "alpha": 97.36, "beta": 90.56, "gamma": 91.33}, "sites": [["P", "1a", 0, 0, 0], ["H", "1a", 0.2005, 0.3323, 0.414], ["Se", "1a", 0.4999, 0.6184, 0.9173], ["S", "1a", 0.9503, 0.0725, 0.3857]], "relaxed_in": "r²SCAN+rVV10", "before_relaxation": {"source": "a calculated one from the Alexandria database", "space_group": "P1", "cell": {"a": 3.569, "b": 4.064, "c": 6.087, "alpha": 99.65, "beta": 92.14, "gamma": 91.2}, "sites": [["P", "1a", 0, 0, 0], ["H", "1a", 0.2278, 0.3383, 0.3812], ["Se", "1a", 0.4983, 0.612, 0.9179], ["S", "1a", 0.9708, 0.0816, 0.3523]]}}, "values": {"formation_energy_eV_per_atom": -0.089, "energy_above_hull_meV_per_atom": 52, "cohesive_energy_eV_per_atom": 3.0, "band_gap_eV": 0.0, "states_at_fermi_level_per_eV_per_atom": 0.01, "unenhanced_sommerfeld_coefficient_mJ_per_K2_per_mol_of_atoms": 0.02, "density_g_per_cm3": 3.04, "volume_Å3_per_atom": 19.53, "magnetic_order": "none", "dimensions_of_bonding": 1, "is_polar": true, "nearest_neighbours_Å": {"H–S": 1.35, "P–S": 2.11, "P–Se": 2.32}, "neighbours": {"P": "1 S at 2.11 Å and 2 Se at 2.32 and 2.38 Å", "H": "1 S at 1.35 Å, facing 1 Se at 3.03 Å (S–H···Se 121°)", "Se": "2 P at 2.32 and 2.38 Å (97° apart)", "S": "1 H at 1.35 Å and 1 P at 2.11 Å"}, "lowest_mixture_of_other_formulas": [{"formula": "PH3S4", "space_group": "P2_1/c", "share_of_atoms": 0.4, "formation_energy_eV_per_atom": -0.203, "structure_is_by_analogy": true}, {"formula": "P2Se3", "space_group": "P2_1/c", "share_of_atoms": 0.25, "formation_energy_eV_per_atom": -0.069, "structure_is_by_analogy": true}, {"formula": "PSe", "space_group": "P2_1/c", "share_of_atoms": 0.2, "formation_energy_eV_per_atom": -0.082, "structure_is_from": "the Materials Project"}, {"formula": "H2S", "space_group": "Pbcm", "share_of_atoms": 0.15, "formation_energy_eV_per_atom": -0.175, "structure_is_from": "the Materials Project"}], "energy_above_that_mixture_meV_per_atom": 52}, "notes_on_the_results": {"notes": ["DFT reaches this structure both by itself and after a learned potential has taken the relaxation's first steps. No distortion of lower symmetry was looked for, except any that an order of spins or orbitals brings, so the crystal may be unstable against one.", "The states at the Fermi level are averaged over about 0.1 eV. The mesh of k-points doesn't resolve so few, so they and the Sommerfeld coefficient are only rough.", "Through its 2 Se and 1 S, P shares corners with 2 P (P–Se–P 97°).", "The strongest bonds, judged by their lengths, form chains, and the shortest contact between those is H–Se at 3.03 Å. Between atoms other than H it is P–Se at 3.12 Å.", "The formation energy is relative to black P (measured enthalpies usually start from red P or else from white P, which lies higher), H₂ molecules, trigonal Se and orthorhombic S₈.", "No moments survive from a start with parallel spins.", "Any gap is under 0.05 eV, as the valence and conduction bands touch or nearly do.", "Its bands, in r²SCAN+rVV10, touch or overlap only slightly, and that functional can close a real gap."]}, "run_times": {"relaxation_and_ground_state": ["The learned potential PET-MAD, first guess at the structure, which DFT may not use (4 atoms): 12 s on 4 vCPUs (AMD EPYC).", "r²SCAN+rVV10 single point, 4 runs (4 atoms): from 5 s (150 k-points, light settings) to 15 s (150 k-points, spin-polarised, light settings) on 4 vCPUs (Intel Xeon), summing to 44 s.", "r²SCAN+rVV10 relaxation, 4 runs (4 atoms): from 9 s (72 k-points, 7 steps) to 30 s (105 k-points, 13 steps) on 4 vCPUs (Intel Xeon), summing to 74 s.", "r²SCAN+rVV10 relaxation, 2 runs (4 atoms): 15 s (240 k-points, 9 steps) and 18 s (490 k-points, 10 steps) on 16 vCPUs (Intel Xeon).", "r²SCAN+rVV10 single point with band energies, 3 runs (4 atoms, 288 k-points): from 9 s (bands at 766 k-points) to 33 s (bands at 2,553 k-points) on 16 vCPUs (Intel Xeon), summing to 60 s.", "r²SCAN+rVV10 single point with band energies, 3 runs (4 atoms, 288 k-points): from 11 s (bands at 30 k-points) to 21 s (bands at 51 k-points) on 4 vCPUs (Intel Xeon), summing to 49 s.", "Together these used 37 vCPU-minutes."]}}